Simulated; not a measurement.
{"material": "amorphous Hf₆₂Al₂₇Zr₁₁ oxide", "nominal_atomic_percent": {"Al": 9.42, "Hf": 21.64, "O": 65.1, "Zr": 3.84}, "how_its_cells_were_made": "The learned potential PET-MAD-S 1.6 cooled 6 melts of about 102 atoms (starting temperature 4000 to 4500 K) at 88 to 98 K/ps, with its pressure corrected to DFT's, to 45% of their starting temperature, and then to 300 K in a few ps. VASP, in r²SCAN+rVV10 without spin, then relaxed each glass's atoms and volume at 0 K. Springs kept the hot anions from pairing. So fast a quench leaves more disorder than a real glass has, and the composition may really crystallise or unmix.", "cell": "Number 4 of 6. One cell's values scatter about the glass's.", "atoms_in_the_cell": {"Al": 10, "Hf": 22, "O": 67, "Zr": 4}, "structure": {"method": "A learned potential's quench, last relaxed in r²SCAN+rVV10 by our DFT code.", "cubic_cell_side_angstrom": 10.58, "positions_angstrom": {"Al": [[5.63, 6.74, 2.32], [8.6, 4.69, 9.99], [4.94, 2.38, 5.91], [7.18, 8.45, 3.56], [0.41, 8.97, 0.35], [1.79, 0.38, 8.62], [2.11, 6.72, 3.56], [4.24, 8.85, 7.71], [4.24, 1.84, 0.62], [6.76, 0.59, 2.31]], "Hf": [[9.37, 6.09, 2.83], [4.1, 5.16, 0.48], [4.38, 9.61, 4.32], [1.3, 1.23, 1.86], [6.27, 10.46, 9.64], [9.21, 1.45, 10.43], [8.55, 2.61, 7.26], [1.26, 3.45, 9.23], [6.97, 7.2, 7.85], [1.34, 4.39, 1.72], [8.27, 7.6, 0.2], [3.9, 5.57, 7.24], [9.9, 9.76, 3.16], [6.84, 3.56, 1.85], [9.13, 3.06, 4.05], [9.74, 10.23, 7.54], [1.8, 8.97, 6.16], [1.5, 1.57, 5.15], [9.62, 7.56, 5.84], [0.73, 4.96, 5.95], [5.72, 3.5, 8.68], [3.76, 4.07, 3.85]], "O": [[3.36, 3.33, 0.91], [7.77, 6.68, 6.08], [7.19, 8.62, 9.46], [9.83, 5.65, 4.76], [8.62, 5.7, 0.97], [3.2, 2.56, 5.2], [9.63, 8.48, 1.51], [4.35, 3.42, 7.2], [2.77, 9.68, 8.03], [2.45, 10.42, 4.68], [6.2, 6.93, 3.95], [10.37, 9.5, 5.2], [10.29, 6.15, 7.23], [7.82, 4.66, 3.36], [4.22, 4.93, 9.11], [1.98, 8.18, 10.49], [4.43, 5.48, 5.23], [8.89, 7.87, 3.87], [2.43, 1.86, 9.15], [2.01, 2.8, 3.02], [6.33, 9.13, 5.0], [3.11, 0.58, 1.16], [6.49, 2.03, 7.06], [4.97, 7.31, 8.03], [5.56, 1.95, 1.84], [4.55, 7.11, 0.98], [8.41, 3.17, 0.51], [1.24, 9.68, 1.93], [8.12, 3.74, 5.71], [5.25, 1.74, 9.71], [6.11, 5.26, 7.25], [0.06, 3.05, 5.68], [2.4, 6.99, 7.55], [0.3, 10.41, 9.56], [5.39, 9.9, 2.59], [0.67, 2.67, 0.56], [10.17, 2.33, 8.59], [9.94, 0.57, 1.43], [7.06, 7.73, 1.85], [5.59, 3.38, 4.56], [1.95, 5.2, 10.42], [10.08, 7.81, 9.81], [1.03, 0.55, 6.93], [1.86, 4.5, 7.6], [0.73, 6.35, 2.4], [5.13, 0.72, 5.28], [8.77, 0.9, 6.13], [3.3, 8.1, 3.17], [7.83, 6.18, 9.28], [8.27, 8.94, 6.98], [0.27, 8.53, 7.45], [7.93, 10.09, 3.21], [2.1, 5.11, 4.57], [7.45, 0.46, 0.62], [7.76, 3.66, 8.73], [3.83, 8.59, 5.98], [2.98, 5.43, 2.4], [10.18, 4.06, 2.69], [0.09, 1.19, 3.69], [7.77, 2.04, 3.02], [5.35, 4.95, 2.38], [4.67, 9.58, 10.29], [5.67, 9.93, 7.71], [10.29, 4.87, 9.49], [8.24, 0.62, 8.7], [1.21, 7.4, 5.02], [5.98, 4.24, 0.09]], "Zr": [[3.39, 8.95, 1.12], [6.55, 5.23, 5.17], [6.85, 0.01, 6.24], [0.88, 6.63, 8.9]]}}, "density": {"method": "The volume that VASP's r²SCAN+rVV10 gave after the learned potential's quench.", "known_error": "It was 4% from the measured density (root mean square) in 45 oxide glasses and dense films.", "g_per_cm3": 7.9}, "thermal_conductivity": {"method": "Calculated by the harmonic theory of Allen and Feldman, in r²SCAN+rVV10 without spin, by our plane-wave PAW DFT code. That relaxed the cell's atoms again at its volume, to 0.003 eV/Å, and found its force constants by perturbation theory, at 500 eV and Γ. They were interpolated to 4×4×4 wavevectors, with the long-ranged forces of the Born charges. A mode's diffusivity sums its couplings to the others by the heat flux, and we gave that sum's delta function a Gaussian's standard deviation of 1.2 meV, which is four spacings of the lower half of the modes. The modes have Bose–Einstein statistics, and the structure is frozen at every temperature. Anharmonicity, the long free paths of sound waves, any electrons' heat and a film's interfaces are left out.", "known_error": "It usually reads low, and it failed its check on films. For about 55 bulk oxide glasses at room temperature, it gave a median 0.8 of the measured value, and 0.65 to 1.1 for eight in ten. About a quarter of those were measured as diffusivities, which we multiplied by our own heat capacities. For 19 oxide and nitride films the median was 0.8 too, but that range was 0.5 to 1.6, and it predicted the changes between one laboratory's films no better than assuming none. In–Zn and In–Ga–Zn oxides read 0.45 to 0.75, and no oxide of Hf or Zr could be checked. Other temperatures are nearly unchecked, and the cold values can be much lower still, as Si₃N₄'s was at 100 K.", "at_300_k_w_per_m_k": 0.915, "along_x_y_and_z_at_300_k_w_per_m_k": [0.952, 0.919, 0.873], "by_temperature_w_per_m_k": {"100 K": 0.422, "150 K": 0.598, "200 K": 0.736, "250 K": 0.839, "300 K": 0.915, "400 K": 1.01, "500 K": 1.07, "600 K": 1.1}}, "dielectric_response": {"method": "Perturbation theory in r²SCAN+rVV10 by our DFT code, on a shifted 2×2×2 mesh, with the ions' part from the harmonic modes at Γ. One soft mode can dominate that part in a cell.", "known_error": "These weren't themselves checked against measurements. In 356 oxide cells both constants were a median 2% above those of a method in VASP, whose static constant erred by about 25% against measured oxides. That one was 1.6 to 1.8 times too high for five of nine films with much La or Zr, and only 0.4 to 0.6 of the four highest measured constants, those of Nb₂O₅, SrTa₂O₆, LaLuO₃ and a bismuth borate.", "electronic_dielectric_constant": 4.18, "static_dielectric_constant": 20.6, "mean_born_charges_e": {"Al": 3.08, "Hf": 4.86, "O": -2.36, "Zr": 5.15}}, "run_times": ["r²SCAN+rVV10 relaxation, perturbation theory with a field and Allen–Feldman sums in our DFT code (103 atoms): 650 s on 16 vCPUs (AMD EPYC)."]}